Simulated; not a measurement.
{"formula": "Sr2Sb2O2Se3", "space_group": "C2/m", "property": "lattice thermal conductivity", "of": {"temperature_K": 300}, "method": {"name": "harmonic phonons by finite displacements in r²SCAN", "program": "Our DFT code for the forces and phonopy 4.13 for the interpolation, with our own scripts for the force constants and sums", "known_error": "In our tests of r²SCAN, 11 of 136 crystals with a measured structure had an imaginary mode, and in 7 crystals whose lowest mode was at 20i to 73i cm⁻¹, VASP's lay within 9 cm⁻¹ of it."}, "notes": ["Wavevectors q are in the reciprocal axes of the conventional cell.", "The values leave out spin–orbit coupling.", "The remaining notes are on the crystal's structure and ground state.", "A measured crystal that otherwise matches it is reported with a distortion to a lower symmetry, which the calculated one lacks."], "caution": "Some of these results are doubtful; see the notes after them.", "structure": {"cell": {"a": 13.393, "b": 4.036, "c": 9.559, "beta": 123.41}, "sites": [["Sr", "4i", 0.1022, 0, 0.3938], ["Sb", "4i", 0.3082, 0, 0.8553], ["O", "4i", 0.3137, 0, 0.6547], ["Se", "2a", 0, 0, 0], ["Se", "4i", 0.3686, 0, 0.2966]], "relaxed_in": "r²SCAN", "starting_structure": "a measured one from the Crystallography Open Database"}, "values": {"conductivity_W_per_m_K": null}, "ground_state": {"method": "r²SCAN", "program": "our DFT code", "energy_above_hull_meV_per_atom": 0, "magnetic_order": "none"}, "notes_on_the_results": {"notes": ["No conductivity was calculated, since the Boltzmann equation needs every phonon to be real.", "There are imaginary modes at 5 of the 6 wavevectors that were calculated. The lowest calculated mode is 56i cm⁻¹ at q = (1, 0, 1/2). It has 73% of its kinetic energy on Se and 26% on Sb, and moves the atoms mostly along b. Se moves furthest. So the crystal would distort at 0 K, unless zero-point motion prevents it. Heat can make such a structure stable, which harmonic phonons can't show.", "The remaining notes are on the crystal's structure and ground state.", "The crystal's relaxation began in space group P2_1/c with 18 atoms in the primitive cell, and ended within 0.03 Å of the higher symmetry of space group C2/m.", "Without spin–orbit coupling, a narrow gap in r²SCAN of a compound of Sb, Te, Hg or Tl can be too wide as well as too narrow."]}, "run_times": {"this_property": ["Our DFT code, r²SCAN single point (9 atoms, 288 k-points): 36 s on 4 vCPUs (AMD EPYC).", "Our DFT code, r²SCAN single point, 80 runs: from 16 s (9 atoms, 288 k-points) to 1.9 min (18 atoms, 144 k-points) on 16 vCPUs, summing to 56 min.", "Our DFT code, r²SCAN DFPT permittivity and Born charges with their ground state (9 atoms, 108 k-points, 375-point k-mesh for the density and further k-points of its own for the field's response): 4.2 min on 16 vCPUs (AMD EPYC).", "phonopy, phonon spectrum and thermal properties from given force constants (9 atoms): 3 s on 4 vCPUs (AMD EPYC).", "phonopy, phonon density of states from given force constants (9 atoms): 2 s on 4 vCPUs (AMD EPYC).", "Together these used 16 vCPU-hours."]}}